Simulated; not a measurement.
{"formula": "CaFeAl11", "space_group": "C2/m", "property": "altermagnetism and spin splitting", "method": {"name": "r²SCAN", "program": "dft", "known_error": "Its classing of a given order agreed with a second analysis for all 137 antiferromagnets in our tests, so it is as sure as the calculated order and structure."}, "notes": ["The remaining notes are on the crystal's structure and ground state.", "r²SCAN puts the magnetic metals Cr, Fe and Co too low in energy beside many of their compounds, so one that has been made can seem unstable, most of all where that element is among its competing phases.", "r²SCAN can give a metal moments that are too large, or that the real one lacks, and can choose the wrong order."], "values": {"is_altermagnet": false, "largest_spin_moment_within_a_sphere_μB": 1.84}, "structure": {"cell": {"a": 5.169, "b": 12.715, "c": 7.039, "beta": 110.33}, "sites": [["Ca", "2a", 0, 0, 0], ["Fe", "2d", 0, 0.5, 0.5], ["Al", "2c", 0, 0, 0.5], ["Al", "4e", 0.25, 0.25, 0], ["Al", "8j", 0.1042, 0.3919, 0.2288], ["Al", "8j", 0.1894, 0.1729, 0.3603]], "relaxed_in": "r²SCAN", "starting_structure": "a calculated one from the Alexandria database"}, "ground_state": {"method": "r²SCAN", "program": "dft", "energy_above_hull_meV_per_atom": 39, "magnetic_order": "antiferromagnetic"}, "notes_on_the_results": {"notes": ["In the calculated order, spins are parallel out to 5.17 Å, and opposed in all of the Fe–Fe pairs at 6.86 Å and in all at 7.04 Å. The real crystal's pattern can be another.", "It isn't an altermagnet, since a translation takes one spin's atoms to the other's, which makes the two spins' bands the same at every k-point. None of the orders that were searched is one."]}}